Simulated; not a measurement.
{"pair": "Si–Ca", "atomic_numbers": [14, 20], "series": ["Short-range repulsion between Si and another atom", "Short-range repulsion between Ca and another atom"], "about": "The energy of two neutral atoms as they're pushed together, over that of the separate atoms in the same method. It sets how an ion scatters and slows in plasma etching, sputtering and implantation. Each value is that of the lowest electronic state found with the nuclei at rest. A real collision can be too fast to stay in that state, and can eject electrons, and in a solid the neighbours change the last few eV.", "method": "All-electron calculations in PySCF, spin-unrestricted, with scalar relativity (spin-free X2C), Gaussian nuclei, density fitting and no spin–orbit coupling. The basis is Dyall's uncontracted all-electron triple-zeta one, to which we added even-tempered diffuse functions, and d and f functions in its gaps. It has no counterpoise correction. Of the functionals, r²SCAN is the main one, and only ωB97M-V has a term for dispersion.", "search": "At each distance r²SCAN searched the spins and the numbers of filled σ, π, δ and φ orbitals, in the like double-zeta basis, with real orbitals and the symmetry C2v. It moved one electron at a time, tried the neighbouring distances' configurations and orbitals, and tried opposite spins on the two atoms. The other methods ranked up to twelve of its configurations within 2 eV of its lowest, in that basis. Its own lowest few and each of theirs were then run in the triple-zeta basis, where each method gives its lowest. They all start from r²SCAN's orbitals, so they can miss a state that it puts higher or lacks, as where Hartree–Fock would part the two spins further, or slide into another of the same symmetry. No solution's stability was tested, so one may be a saddle point, and too high. For each free atom, up to eight within 2 eV were run in every method. A d-block atom was also run from every high-spin filling of its s and d orbitals, and of their hybrids. Under about 100 eV, Hartree–Fock then made a like search of its own for the pair, and gives the lower of its two results. MP2 and CCSD(T) weren't run on that search's states.", "correlated_methods": "CCSD(T) is unrestricted MP2 in the triple-zeta basis, plus the difference between CCSD(T) and MP2 in the double-zeta one, without its highest empty orbitals. For the pair it's the lowest over the configurations that are lowest in r²SCAN, ωB97M-V or MP2. A run with an amplitude over 0.6 has broken down, and isn't counted, for the pair or for an atom. CCSD(T) also needs the same Hartree–Fock determinant in both bases. So under 100 eV it isn't given where a jump in the difference between their MP2 correlation energies suggests otherwise, as at about 0.2% of points. MP2 and CCSD(T) correlate all 34 electrons.", "formulas": "ZBL, Kr–C and Molière aren't calculations of this pair. They're the general screened Coulomb formulas that simulators of sputtering and implantation use, with the last two on Firsov's screening length, as in SDTrimSP's manual (Mutzke et al., report IPP 2019-02).", "numerical_checks": "A sample of 89 pairs was searched again, about twice as widely. Atoms with open d shells are the hardest to search, and there is one such atom in 39 of those pairs, and two in 14. Of the sample's 1845 distances, the second search was over 0.05 eV lower at 5 (at worst by 0.08 eV, for Mg–La at 2.2 Å, or 4% of its energy of 2.11 eV), and the first at 4 (at worst by 0.12 eV, for Br–Zr at 2 Å, or 7.1% of its energy of -1.67 eV). At 24 test geometries of 12 pairs, a much finer grid, exact integrals on the same density, and dropping fewer nearly dependent functions each moved r²SCAN's repulsion by at most 0.004 eV, and at most 0.7%.", "lab_check": "This sort of pair hasn't been checked against measurements, which we have only for pairs of noble gases. Pairs of noble gases missed our check against 26 curves of 14 pairs, which were fitted to the scattering of fast beams between 1954 and 1974, and mostly come from one review (Leonas, Sov. Phys. Usp. 15, 266 (1973)). At the middles of those curves, from 0.4 to 78 eV, r²SCAN's closest approach is off by a mean 5.4% (the mark was 5%, the signed mean is +3.7% and the worst 13%), CCSD(T)'s by 5.4% and the ZBL formula's by 9.7%. In its changes between pairs, of a mean 0.61 Å, r²SCAN is off by 21% (the mark was a third), with the right sign in 219 of the 222 over 0.1 Å.", "free_atoms_in_r²SCAN": {"Si": {"spin": 2, "highest_filled_level_eV": -4.9}, "Ca": {"spin": 0, "highest_filled_level_eV": -3.83}}, "energies_eV": [{"distance_Å": 0.15, "r²SCAN": 9936.7, "LDA": 9921.1, "PBE0": 9935.7, "ωB97M-V": 9940.5, "Hartree–Fock": 9949.4, "MP2": 9940.2, "CCSD(T)": 9941.8, "ZBL": 9606.1, "Kr–C": 9865.9, "Molière": 9458.1}, {"distance_Å": 0.2, "r²SCAN": 5700.7, "LDA": 5687.3, "PBE0": 5699.4, "ωB97M-V": 5703.5, "Hartree–Fock": 5709.8, "MP2": 5702.0, "CCSD(T)": 5703.4, "ZBL": 5558.4, "Kr–C": 5774.3, "Molière": 5566.9}, {"distance_Å": 0.25, "r²SCAN": 3597.3, "LDA": 3585.0, "PBE0": 3595.9, "ωB97M-V": 3599.4, "Hartree–Fock": 3605.3, "MP2": 3598.1, "CCSD(T)": 3599.4, "ZBL": 3490.9, "Kr–C": 3683.5, "Molière": 3596.1}, {"distance_Å": 0.3, "r²SCAN": 2463.3, "LDA": 2451.9, "PBE0": 2461.9, "ωB97M-V": 2465.0, "Hartree–Fock": 2471.4, "MP2": 2464.4, "CCSD(T)": 2465.5, "ZBL": 2316.1, "Kr–C": 2484.5, "Molière": 2475.7}, {"distance_Å": 0.35, "r²SCAN": 1754.5, "LDA": 1744.5, "PBE0": 1753.9, "ωB97M-V": 1755.9, "Hartree–Fock": 1765.1, "MP2": 1756.2, "CCSD(T)": 1757.6, "ZBL": 1600.1, "Kr–C": 1742.8, "Molière": 1783.8}, {"distance_Å": 0.4, "r²SCAN": 1239.0, "LDA": 1230.9, "PBE0": 1238.5, "ωB97M-V": 1240.2, "Hartree–Fock": 1247.1, "MP2": 1239.9, "CCSD(T)": 1240.9, "ZBL": 1140.8, "Kr–C": 1258.9, "Molière": 1329.2}, {"distance_Å": 0.45, "r²SCAN": 896.2, "LDA": 889.5, "PBE0": 896.0, "ωB97M-V": 897.3, "Hartree–Fock": 903.2, "MP2": 896.8, "CCSD(T)": 897.6, "ZBL": 834.4, "Kr–C": 930.6, "Molière": 1015.5}, {"distance_Å": 0.5, "r²SCAN": 666.6, "LDA": 660.9, "PBE0": 666.6, "ωB97M-V": 667.7, "Hartree–Fock": 673.1, "MP2": 667.2, "CCSD(T)": 667.9, "ZBL": 623.3, "Kr–C": 701.0, "Molière": 790.7}, {"distance_Å": 0.6, "r²SCAN": 398.7, "LDA": 394.0, "PBE0": 398.8, "ωB97M-V": 399.6, "Hartree–Fock": 404.7, "MP2": 399.4, "CCSD(T)": 399.8, "ZBL": 365.7, "Kr–C": 416.4, "Molière": 499.3}, {"distance_Å": 0.7, "r²SCAN": 260.2, "LDA": 256.0, "PBE0": 260.2, "ωB97M-V": 260.8, "Hartree–Fock": 265.8, "MP2": 261.1, "CCSD(T)": 261.1, "ZBL": 225.9, "Kr–C": 259.5, "Molière": 327.2}, {"distance_Å": 0.8, "r²SCAN": 178.7, "LDA": 175.9, "PBE0": 179.1, "ωB97M-V": 180.1, "Hartree–Fock": 183.8, "MP2": 180.9, "CCSD(T)": 180.9, "ZBL": 145.0, "Kr–C": 167.9, "Molière": 219.8}, {"distance_Å": 0.9, "r²SCAN": 121.5, "LDA": 119.0, "PBE0": 121.9, "ωB97M-V": 122.8, "Hartree–Fock": 126.8, "MP2": 123.4, "CCSD(T)": 123.6, "ZBL": 95.85, "Kr–C": 111.9, "Molière": 150.3}, {"distance_Å": 1.0, "r²SCAN": 80.08, "LDA": 77.69, "PBE0": 80.42, "ωB97M-V": 80.91, "Hartree–Fock": 84.84, "MP2": 80.91, "CCSD(T)": 81.39, "ZBL": 64.87, "Kr–C": 76.32, "Molière": 104.2}, {"distance_Å": 1.1, "r²SCAN": 51.48, "LDA": 49.54, "PBE0": 51.89, "ωB97M-V": 52.27, "Hartree–Fock": 56.27, "MP2": 52.41, "CCSD(T)": 52.87, "ZBL": 44.78, "Kr–C": 53.05, "Molière": 72.94}, {"distance_Å": 1.2, "r²SCAN": 33.18, "LDA": 31.6, "PBE0": 33.64, "ωB97M-V": 33.95, "Hartree–Fock": 37.79, "MP2": 34.2, "CCSD(T)": 34.62, "ZBL": 31.43, "Kr–C": 37.43, "Molière": 51.51}, {"distance_Å": 1.3, "r²SCAN": 21.59, "LDA": 20.28, "PBE0": 22.08, "ωB97M-V": 22.34, "Hartree–Fock": 25.95, "MP2": 22.67, "CCSD(T)": 23.06, "ZBL": 22.4, "Kr–C": 26.73, "Molière": 36.64}, {"distance_Å": 1.4, "r²SCAN": 14.21, "LDA": 13.11, "PBE0": 14.72, "ωB97M-V": 14.96, "Hartree–Fock": 18.33, "MP2": 15.34, "CCSD(T)": 15.7, "ZBL": 16.17, "Kr–C": 19.28, "Molière": 26.21}, {"distance_Å": 1.5, "r²SCAN": 9.455, "LDA": 8.501, "PBE0": 9.966, "ωB97M-V": 10.2, "Hartree–Fock": 13.37, "MP2": 10.61, "CCSD(T)": 10.93, "ZBL": 11.83, "Kr–C": 14.02, "Molière": 18.85}, {"distance_Å": 1.6, "r²SCAN": 6.314, "LDA": 5.466, "PBE0": 6.82, "ωB97M-V": 7.049, "Hartree–Fock": 10.04, "MP2": 7.478, "CCSD(T)": 7.749, "ZBL": 8.747, "Kr–C": 10.26, "Molière": 13.62}, {"distance_Å": 1.8, "r²SCAN": 2.737, "LDA": 2.027, "PBE0": 3.202, "ωB97M-V": 3.43, "Hartree–Fock": 5.878, "MP2": 3.87, "CCSD(T)": 4.039, "ZBL": 4.937, "Kr–C": 5.582, "Molière": 7.186}, {"distance_Å": 2.0, "r²SCAN": 0.741, "LDA": 0.313, "PBE0": 1.192, "ωB97M-V": 1.695, "Hartree–Fock": 2.953, "MP2": 2.048, "CCSD(T)": 2.123, "ZBL": 2.891, "Kr–C": 3.086, "Molière": 3.84}, {"distance_Å": 2.2, "r²SCAN": -0.555, "LDA": -0.903, "PBE0": -0.242, "ωB97M-V": 0.258, "Hartree–Fock": 0.728, "MP2": 0.305, "CCSD(T)": 0.349, "ZBL": 1.747, "Kr–C": 1.727, "Molière": 2.073}, {"distance_Å": 2.4, "r²SCAN": -1.523, "LDA": -1.765, "PBE0": -1.214, "ωB97M-V": -0.728, "Hartree–Fock": -0.496, "MP2": -0.73, "CCSD(T)": -0.691, "ZBL": 1.084, "Kr–C": 0.975, "Molière": 1.128}], "closest_approach": {"about": "The turning point of a head-on collision with that energy in the centre-of-mass frame, by interpolating each method's energies.", "values": [{"energy_eV": 1, "distance_Å": {"r²SCAN": 1.968, "LDA": 1.908, "PBE0": 2.023, "ωB97M-V": 2.09, "Hartree–Fock": 2.169, "MP2": 2.112, "CCSD(T)": 2.118, "ZBL": 2.435, "Kr–C": 2.391, "Molière": 2.44}, "formulas'_errors_in_%_of_r²SCAN's_distance": {"ZBL": 23.7, "Kr–C": 21.5, "Molière": 24.0}, "of_the_methods_but_Hartree–Fock": {"spread_in_%_of_r²SCAN's_distance": 10.6, "against_ZBL": "all stop the atoms closer together"}}, {"energy_eV": 3, "distance_Å": {"r²SCAN": 1.78, "LDA": 1.727, "PBE0": 1.816, "ωB97M-V": 1.84, "Hartree–Fock": 1.996, "MP2": 1.888, "CCSD(T)": 1.902, "ZBL": 1.986, "Kr–C": 2.01, "Molière": 2.08}, "formulas'_errors_in_%_of_r²SCAN's_distance": {"ZBL": 11.5, "Kr–C": 12.9, "Molière": 16.8}, "of_the_methods_but_Hartree–Fock": {"spread_in_%_of_r²SCAN's_distance": 9.8, "against_ZBL": "all stop the atoms closer together"}}, {"energy_eV": 10, "distance_Å": {"r²SCAN": 1.486, "LDA": 1.463, "PBE0": 1.499, "ωB97M-V": 1.505, "Hartree–Fock": 1.602, "MP2": 1.517, "CCSD(T)": 1.525, "ZBL": 1.555, "Kr–C": 1.608, "Molière": 1.696}, "formulas'_errors_in_%_of_r²SCAN's_distance": {"ZBL": 4.6, "Kr–C": 8.2, "Molière": 14.1}, "of_the_methods_but_Hartree–Fock": {"spread_in_%_of_r²SCAN's_distance": 4.2, "against_ZBL": "all stop the atoms closer together"}}, {"energy_eV": 30, "distance_Å": {"r²SCAN": 1.223, "LDA": 1.212, "PBE0": 1.227, "ωB97M-V": 1.229, "Hartree–Fock": 1.261, "MP2": 1.231, "CCSD(T)": 1.235, "ZBL": 1.214, "Kr–C": 1.265, "Molière": 1.359}, "formulas'_errors_in_%_of_r²SCAN's_distance": {"ZBL": -0.8, "Kr–C": 3.4, "Molière": 11.1}, "of_the_methods_but_Hartree–Fock": {"spread_in_%_of_r²SCAN's_distance": 1.9, "against_ZBL": "they disagree on the sign"}}, {"energy_eV": 100, "distance_Å": {"r²SCAN": 0.948, "LDA": 0.942, "PBE0": 0.948, "ωB97M-V": 0.95, "Hartree–Fock": 0.96, "MP2": 0.951, "CCSD(T)": 0.951, "ZBL": 0.889, "Kr–C": 0.929, "Molière": 1.011}, "formulas'_errors_in_%_of_r²SCAN's_distance": {"ZBL": -6.1, "Kr–C": -2.0, "Molière": 6.7}, "of_the_methods_but_Hartree–Fock": {"spread_in_%_of_r²SCAN's_distance": 1.0, "against_ZBL": "all stop the atoms farther apart"}}, {"energy_eV": 300, "distance_Å": {"r²SCAN": 0.665, "LDA": 0.661, "PBE0": 0.665, "ωB97M-V": 0.665, "Hartree–Fock": 0.67, "MP2": 0.665, "CCSD(T)": 0.666, "ZBL": 0.64, "Kr–C": 0.668, "Molière": 0.721}, "formulas'_errors_in_%_of_r²SCAN's_distance": {"ZBL": -3.8, "Kr–C": 0.5, "Molière": 8.5}, "of_the_methods_but_Hartree–Fock": {"spread_in_%_of_r²SCAN's_distance": 0.6, "against_ZBL": "all stop the atoms farther apart"}}, {"energy_eV": 1000, "distance_Å": {"r²SCAN": 0.4326, "LDA": 0.4315, "PBE0": 0.4326, "ωB97M-V": 0.4328, "Hartree–Fock": 0.4337, "MP2": 0.4327, "CCSD(T)": 0.4328, "ZBL": 0.4206, "Kr–C": 0.4378, "Molière": 0.453}, "formulas'_errors_in_%_of_r²SCAN's_distance": {"ZBL": -2.8, "Kr–C": 1.2, "Molière": 4.7}, "of_the_methods_but_Hartree–Fock": {"spread_in_%_of_r²SCAN's_distance": 0.3, "against_ZBL": "all stop the atoms farther apart"}}, {"energy_eV": 3000, "distance_Å": {"r²SCAN": 0.273, "LDA": 0.2725, "PBE0": 0.273, "ωB97M-V": 0.2731, "Hartree–Fock": 0.2734, "MP2": 0.2731, "CCSD(T)": 0.2731, "ZBL": 0.2678, "Kr–C": 0.2753, "Molière": 0.2734}, "formulas'_errors_in_%_of_r²SCAN's_distance": {"ZBL": -1.9, "Kr–C": 0.8, "Molière": 0.1}, "of_the_methods_but_Hartree–Fock": {"spread_in_%_of_r²SCAN's_distance": 0.2, "against_ZBL": "all stop the atoms farther apart"}}]}, "momentum_transfer_cross_section": {"about": "The classical scattering integral of 1 − cos θ over the impact area, at that energy in the centre-of-mass frame, by our own quadrature. A calculated curve counts only where it's positive, so the pair's attraction is left out. The nuclear stopping is the energy that the moving atom loses to one at rest, integrated over the impact area, and so is that area times half its loss in a head-on collision. It's for the elements' mean masses, and leaves out electronic stopping.", "values": [{"energy_eV": 100, "area_Å²": {"r²SCAN": 3.34, "LDA": 3.29, "PBE0": 3.34, "ωB97M-V": 3.35, "Hartree–Fock": 3.44, "MP2": 3.35, "CCSD(T)": 3.36, "ZBL": 3.03, "Kr–C": 3.31, "Molière": 3.9}, "formulas'_errors_in_%_of_r²SCAN's_area": {"ZBL": -9.1, "Kr–C": -0.7, "Molière": 17.0}, "nuclear_stopping": {"Si on Ca": {"energy_in_the_laboratory_eV": 170, "eV_Å²": {"r²SCAN": 275.0, "ZBL": 250.0}}, "Ca on Si": {"energy_in_the_laboratory_eV": 243, "eV_Å²": {"r²SCAN": 392.0, "ZBL": 357.0}}}}, {"energy_eV": 300, "area_Å²": {"r²SCAN": 1.85, "LDA": 1.83, "PBE0": 1.85, "ωB97M-V": 1.85, "Hartree–Fock": 1.87, "MP2": 1.85, "CCSD(T)": 1.85, "ZBL": 1.63, "Kr–C": 1.78, "Molière": 2.11}, "formulas'_errors_in_%_of_r²SCAN's_area": {"ZBL": -11.5, "Kr–C": -3.3, "Molière": 14.3}, "nuclear_stopping": {"Si on Ca": {"energy_in_the_laboratory_eV": 510, "eV_Å²": {"r²SCAN": 456.0, "ZBL": 404.0}}, "Ca on Si": {"energy_in_the_laboratory_eV": 728, "eV_Å²": {"r²SCAN": 651.0, "ZBL": 576.0}}}}, {"energy_eV": 1000, "area_Å²": {"r²SCAN": 0.791, "LDA": 0.786, "PBE0": 0.791, "ωB97M-V": 0.792, "Hartree–Fock": 0.796, "MP2": 0.791, "CCSD(T)": 0.791, "ZBL": 0.744, "Kr–C": 0.81, "Molière": 0.907}, "formulas'_errors_in_%_of_r²SCAN's_area": {"ZBL": -5.9, "Kr–C": 2.4, "Molière": 14.7}, "nuclear_stopping": {"Si on Ca": {"energy_in_the_laboratory_eV": 1701, "eV_Å²": {"r²SCAN": 652.0, "ZBL": 613.0}}, "Ca on Si": {"energy_in_the_laboratory_eV": 2427, "eV_Å²": {"r²SCAN": 930.0, "ZBL": 875.0}}}}, {"energy_eV": 3000, "area_Å²": {"r²SCAN": 0.343, "LDA": 0.342, "PBE0": 0.343, "ωB97M-V": 0.344, "Hartree–Fock": 0.345, "MP2": 0.343, "CCSD(T)": 0.344, "ZBL": 0.323, "Kr–C": 0.346, "Molière": 0.356}, "formulas'_errors_in_%_of_r²SCAN's_area": {"ZBL": -6.0, "Kr–C": 0.8, "Molière": 3.8}, "nuclear_stopping": {"Si on Ca": {"energy_in_the_laboratory_eV": 5102, "eV_Å²": {"r²SCAN": 849.0, "ZBL": 798.0}}, "Ca on Si": {"energy_in_the_laboratory_eV": 7281, "eV_Å²": {"r²SCAN": 1210.0, "ZBL": 1140.0}}}}]}, "electronic_states": {"about": "In r²SCAN. The screening is the energy as a share of the bare nuclei's repulsion. The spin is the excess of electrons with one spin over those with the other, or 2S. Where S² is well over S(S + 1), the determinant mixes several spin states, and its spin needn't be the true ground state's. Other methods' spins are given where their lowest configuration's differs. A dipole is positive if the second atom's end is. The next configuration's energy is over the lowest's, and is given only where one that was run lies within 1 eV. It has to differ in its numbers of σ, π, δ or φ electrons, or of doubly filled orbitals.", "values": [{"distance_Å": 0.15, "screening": 0.37, "electrons": "17 σ, 13 π, 4 δ", "spin": 2, "S²": 2.0, "highest_filled_level_eV": -3.92, "dipole_D": -1.56, "next_configuration_eV": 0.5, "starts_tried": 12}, {"distance_Å": 0.2, "screening": 0.283, "electrons": "17 σ, 13 π, 4 δ", "spin": 2, "S²": 2.0, "highest_filled_level_eV": -3.45, "dipole_D": -1.39, "next_configuration_eV": 0.65, "starts_tried": 13}, {"distance_Å": 0.25, "screening": 0.223, "electrons": "17 σ, 13 π, 4 δ", "spin": 2, "S²": 2.0, "highest_filled_level_eV": -3.43, "dipole_D": -1.22, "next_configuration_eV": 0.48, "starts_tried": 13}, {"distance_Å": 0.3, "screening": 0.183, "electrons": "17 σ, 13 π, 4 δ", "spin": 2, "S²": 2.0, "highest_filled_level_eV": -3.14, "dipole_D": -1.42, "next_configuration_eV": 0.07, "starts_tried": 13}, {"distance_Å": 0.35, "screening": 0.152, "electrons": "18 σ, 12 π, 4 δ", "spin": 0, "S²": 0.0, "highest_filled_level_eV": -4.48, "dipole_D": 1.74, "starts_tried": 7}, {"distance_Å": 0.4, "screening": 0.123, "electrons": "18 σ, 12 π, 4 δ", "spin": 0, "S²": 0.0, "highest_filled_level_eV": -7.05, "dipole_D": 1.43, "starts_tried": 7}, {"distance_Å": 0.45, "screening": 0.1, "electrons": "18 σ, 12 π, 4 δ", "spin": 0, "S²": 0.0, "highest_filled_level_eV": -7.03, "dipole_D": 1.45, "starts_tried": 5}, {"distance_Å": 0.5, "screening": 0.0827, "electrons": "18 σ, 12 π, 4 δ", "spin": 0, "S²": 0.0, "highest_filled_level_eV": -6.09, "dipole_D": 1.62, "starts_tried": 6}, {"distance_Å": 0.6, "screening": 0.0593, "electrons": "18 σ, 12 π, 4 δ", "spin": 0, "S²": 0.0, "highest_filled_level_eV": -4.21, "dipole_D": 2.19, "starts_tried": 13}, {"distance_Å": 0.7, "screening": 0.0452, "electrons": "18 σ, 12 π, 4 δ", "spin": 0, "S²": 0.0, "highest_filled_level_eV": -3.0, "dipole_D": 2.42, "spin_in_other_methods": {"Hartree–Fock": 2}, "next_configuration_eV": 0.57, "starts_tried": 17}, {"distance_Å": 0.8, "screening": 0.0354, "electrons": "18 σ, 14 π, 2 δ", "spin": 4, "S²": 6.04, "highest_filled_level_eV": -3.69, "dipole_D": 4.15, "next_configuration_eV": 0.75, "starts_tried": 20}, {"distance_Å": 0.9, "screening": 0.0271, "electrons": "18 σ, 14 π, 2 δ", "spin": 4, "S²": 6.05, "highest_filled_level_eV": -3.07, "dipole_D": 3.34, "next_configuration_eV": 0.73, "starts_tried": 18}, {"distance_Å": 1.0, "screening": 0.0199, "electrons": "18 σ, 16 π", "spin": 0, "S²": 0.0, "highest_filled_level_eV": -3.3, "dipole_D": 4.16, "next_configuration_eV": 0.63, "starts_tried": 15}, {"distance_Å": 1.1, "screening": 0.014, "electrons": "18 σ, 16 π", "spin": 0, "S²": 0.0, "highest_filled_level_eV": -3.42, "dipole_D": 4.61, "starts_tried": 15}, {"distance_Å": 1.2, "screening": 0.00988, "electrons": "18 σ, 16 π", "spin": 0, "S²": 0.0, "highest_filled_level_eV": -3.53, "dipole_D": 5.12, "starts_tried": 14}, {"distance_Å": 1.3, "screening": 0.00696, "electrons": "18 σ, 16 π", "spin": 0, "S²": 0.0, "highest_filled_level_eV": -3.59, "dipole_D": 5.62, "starts_tried": 14}, {"distance_Å": 1.4, "screening": 0.00494, "electrons": "18 σ, 16 π", "spin": 0, "S²": 0.0, "highest_filled_level_eV": -3.58, "dipole_D": 6.06, "starts_tried": 14}, {"distance_Å": 1.5, "screening": 0.00352, "electrons": "18 σ, 16 π", "spin": 0, "S²": 0.0, "highest_filled_level_eV": -3.53, "dipole_D": 6.42, "starts_tried": 10}, {"distance_Å": 1.6, "screening": 0.00251, "electrons": "18 σ, 16 π", "spin": 0, "S²": 0.0, "highest_filled_level_eV": -3.44, "dipole_D": 6.74, "starts_tried": 10}, {"distance_Å": 1.8, "screening": 0.00122, "electrons": "18 σ, 16 π", "spin": 0, "S²": 0.0, "highest_filled_level_eV": -3.24, "dipole_D": 7.35, "spin_in_other_methods": {"Hartree–Fock": 2}, "next_configuration_eV": 0.43, "starts_tried": 16}, {"distance_Å": 2.0, "screening": 0.000368, "electrons": "19 σ, 15 π", "spin": 2, "S²": 2.01, "highest_filled_level_eV": -3.44, "dipole_D": 5.2, "next_configuration_eV": 0.33, "starts_tried": 17}, {"distance_Å": 2.2, "screening": -0.000303, "electrons": "20 σ, 14 π", "spin": 2, "S²": 2.48, "highest_filled_level_eV": -3.57, "dipole_D": 2.67, "next_configuration_eV": 0.05, "starts_tried": 19}, {"distance_Å": 2.4, "screening": -0.000907, "electrons": "20 σ, 14 π", "spin": 2, "S²": 2.5, "highest_filled_level_eV": -3.75, "dipole_D": 3.28, "next_configuration_eV": 0.31, "starts_tried": 19}]}, "convergence_with_the_basis": [{"distance_Å": 0.3, "r²SCAN_eV": {"double_zeta": 2490.0, "triple_zeta": 2463.3, "quadruple_zeta": 2461.6}, "triple_over_quadruple_in_%": 0.1}, {"distance_Å": 0.7, "r²SCAN_eV": {"double_zeta": 265.2, "triple_zeta": 260.2, "quadruple_zeta": 260.0}, "triple_over_quadruple_in_%": 0.1}, {"distance_Å": 1.2, "r²SCAN_eV": {"double_zeta": 33.88, "triple_zeta": 33.18, "quadruple_zeta": 33.12}, "triple_over_quadruple_in_%": 0.2}, {"distance_Å": 1.8, "r²SCAN_eV": {"double_zeta": 3.01, "triple_zeta": 2.737, "quadruple_zeta": 2.716}, "triple_over_quadruple_in_%": 0.8}], "against_VASP": {"about": "How close VASP's PAW files can come. These are other runs than those above: r²SCAN without spin and with Fermi smearing of 0.3 eV, for the pair and its atoms, so that both codes treat spin and occupations alike. The values are free energies. VASP had its PBE-made files, a cubic box of 11 Å and the stated cutoff. Its error is against PySCF with all electrons, and includes those of its frozen cores, its overlapping spheres, its cutoff and its box, and that of PySCF's basis. The box's reached 3.5% in tests with Cs, at 3 eV. VASP's error is given as a percentage only where the all-electron repulsion is over 3 eV. A null is a run that didn't converge or finish, as VASP's may not where its spheres overlap far.", "values": [{"distance_Å": 0.7, "all_electrons_eV": 259.9, "VASP_eV": {"Si and Ca_pv at 400 eV": 80.14, "Si and Ca_sv at 400 eV": 142.5, "Si_sv_GW and Ca_sv_GW at 900 eV": 340.2}, "error_in_%": {"Si and Ca_pv at 400 eV": -69.2, "Si and Ca_sv at 400 eV": -45.2, "Si_sv_GW and Ca_sv_GW at 900 eV": 30.9}}, {"distance_Å": 0.8, "all_electrons_eV": 179.3, "VASP_eV": {"Si and Ca_pv at 400 eV": 50.7, "Si and Ca_sv at 400 eV": 98.46, "Si_sv_GW and Ca_sv_GW at 900 eV": 203.7}, "error_in_%": {"Si and Ca_pv at 400 eV": -71.7, "Si and Ca_sv at 400 eV": -45.1, "Si_sv_GW and Ca_sv_GW at 900 eV": 13.6}}, {"distance_Å": 0.9, "all_electrons_eV": 122.3, "VASP_eV": {"Si and Ca_pv at 400 eV": 35.57, "Si and Ca_sv at 400 eV": 71.13, "Si_sv_GW and Ca_sv_GW at 900 eV": 125.1}, "error_in_%": {"Si and Ca_pv at 400 eV": -70.9, "Si and Ca_sv at 400 eV": -41.8, "Si_sv_GW and Ca_sv_GW at 900 eV": 2.3}}, {"distance_Å": 1.0, "all_electrons_eV": 79.89, "VASP_eV": {"Si and Ca_pv at 400 eV": 27.7, "Si and Ca_sv at 400 eV": 52.1, "Si_sv_GW and Ca_sv_GW at 900 eV": 79.01}, "error_in_%": {"Si and Ca_pv at 400 eV": -65.3, "Si and Ca_sv at 400 eV": -34.8, "Si_sv_GW and Ca_sv_GW at 900 eV": -1.1}}, {"distance_Å": 1.1, "all_electrons_eV": 51.36, "VASP_eV": {"Si and Ca_pv at 400 eV": 22.94, "Si and Ca_sv at 400 eV": 37.95, "Si_sv_GW and Ca_sv_GW at 900 eV": 50.91}, "error_in_%": {"Si and Ca_pv at 400 eV": -55.3, "Si and Ca_sv at 400 eV": -26.1, "Si_sv_GW and Ca_sv_GW at 900 eV": -0.9}}, {"distance_Å": 1.2, "all_electrons_eV": 33.07, "VASP_eV": {"Si and Ca_pv at 400 eV": 19.11, "Si and Ca_sv at 400 eV": 27.33, "Si_sv_GW and Ca_sv_GW at 900 eV": 33.04}, "error_in_%": {"Si and Ca_pv at 400 eV": -42.2, "Si and Ca_sv at 400 eV": -17.4, "Si_sv_GW and Ca_sv_GW at 900 eV": -0.1}}, {"distance_Å": 1.3, "all_electrons_eV": 21.48, "VASP_eV": {"Si and Ca_pv at 400 eV": 15.48, "Si and Ca_sv at 400 eV": 19.41, "Si_sv_GW and Ca_sv_GW at 900 eV": 21.53}, "error_in_%": {"Si and Ca_pv at 400 eV": -28.0, "Si and Ca_sv at 400 eV": -9.6, "Si_sv_GW and Ca_sv_GW at 900 eV": 0.2}}, {"distance_Å": 1.4, "all_electrons_eV": 14.1, "VASP_eV": {"Si and Ca_pv at 400 eV": 12.02, "Si and Ca_sv at 400 eV": 13.58, "Si_sv_GW and Ca_sv_GW at 900 eV": 14.15}, "error_in_%": {"Si and Ca_pv at 400 eV": -14.7, "Si and Ca_sv at 400 eV": -3.7, "Si_sv_GW and Ca_sv_GW at 900 eV": 0.4}}, {"distance_Å": 1.5, "all_electrons_eV": 9.322, "VASP_eV": {"Si and Ca_pv at 400 eV": 8.946, "Si and Ca_sv at 400 eV": 9.35, "Si_sv_GW and Ca_sv_GW at 900 eV": 9.363}, "error_in_%": {"Si and Ca_pv at 400 eV": -4.0, "Si and Ca_sv at 400 eV": 0.3, "Si_sv_GW and Ca_sv_GW at 900 eV": 0.4}}, {"distance_Å": 1.6, "all_electrons_eV": 6.153, "VASP_eV": {"Si and Ca_pv at 400 eV": 6.381, "Si and Ca_sv at 400 eV": 6.308, "Si_sv_GW and Ca_sv_GW at 900 eV": 6.18}, "error_in_%": {"Si and Ca_pv at 400 eV": 3.7, "Si and Ca_sv at 400 eV": 2.5, "Si_sv_GW and Ca_sv_GW at 900 eV": 0.4}}, {"distance_Å": 1.8, "all_electrons_eV": 2.438, "VASP_eV": {"Si and Ca_pv at 400 eV": 2.786, "Si and Ca_sv at 400 eV": 2.555, "Si_sv_GW and Ca_sv_GW at 900 eV": 2.45}}, {"distance_Å": 2.0, "all_electrons_eV": 0.417, "VASP_eV": {"Si and Ca_pv at 400 eV": 0.656, "Si and Ca_sv at 400 eV": 0.492, "Si_sv_GW and Ca_sv_GW at 900 eV": 0.426}}]}, "run_times": ["a free atom's levels in PySCF, in r²SCAN and then Hartree–Fock, to choose its frozen core, 2 runs (1 atoms): 2 to 3 s each on 16 vCPUs (AMD EPYC).", "all-electron runs of a free atom in PySCF: a search of its configurations in r²SCAN, and then LDA, PBE0, ωB97M-V, Hartree–Fock, MP2 and CCSD(T), 2 runs (1 atoms): 12 to 37 s each on 16 vCPUs (AMD EPYC).", "all-electron runs of the pair at each distance in PySCF: a search of its configurations in r²SCAN, and then LDA, PBE0, ωB97M-V, Hartree–Fock, MP2 and CCSD(T) (2 atoms): 3,067 s on 16 vCPUs (Intel Xeon).", "a search of the pair's configurations, in all-electron Hartree–Fock in PySCF (2 atoms): 242 s on 16 vCPUs (Intel Xeon).", "all-electron r²SCAN single points without spin in PySCF, of the pair and its atoms (2 atoms): 43 s on 16 vCPUs (AMD EPYC)."]}